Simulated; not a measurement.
{"formula": "ZrMo2O8", "space_group": "C2/m", "property": "refractive index and optical absorption", "method": {"name": "r²SCAN+rVV10 by independent particles, moved to HSE06's gap, without excitons, local fields, phonons or spin–orbit coupling", "program": "dft", "known_error": "In our tests on 54 crystals with direct gaps over 1.2 eV, it missed the refractive index measured below the gap by 3% on average, while Abbe numbers were about a quarter too high, and absorption near the edge was often only half the measured."}, "notes": ["The onsets share the error of HSE06's gap. In our tests on 35 oxides of early transition metals to which it gave over 4 eV, HSE06's gap was always wider than the measured one, mostly an edge of absorption, by 1.0 eV on average.", "The remaining notes are on the crystal's structure and ground state.", "In a wide-gap oxide of Ti, V, Nb, Ta, Mo or W, the gap in r²SCAN+rVV10 is typically 0 to 15% below the measured edge of absorption, by our tests."], "caution": "The crystal's structure or ground state is in some doubt; see the notes after the results.", "values": {"refractive_index_at_long_wavelengths": 2.12, "electronic_permittivity": 4.51, "refractive_index_at_589_nm": 2.19, "refractive_index_at_589_nm_by_polarisation": {"at 37° from a": 2.13, "along b": 2.2, "at 41° from c": 2.24}, "birefringence_at_long_wavelengths": 0.098, "birefringence_at_589_nm": 0.107, "abbe_number": 23, "onset_of_direct_absorption_at_1_per_μm_eV": 4.48, "onset_above_band_gap_eV": 0.19, "onset_of_direct_absorption_at_10_per_μm_eV": 4.77, "direct_absorption_at_589_nm_per_μm": 0, "efficiency_of_an_ideal_solar_cell_0.5_μm_thick_by_direct_absorption_percent": 0.0}, "structure": {"cell": {"a": 9.713, "b": 6.024, "c": 5.384, "beta": 94.35}, "sites": [["Zr", "2a", 0, 0, 0], ["Mo", "4i", 0.3452, 0, 0.3171], ["O", "4i", 0.1612, 0, 0.2839], ["O", "4i", 0.3882, 0, 0.6324], ["O", "8j", 0.107, 0.2446, 0.8243]], "relaxed_in": "r²SCAN+rVV10", "starting_structure": "a calculated one from the Materials Project"}, "ground_state": {"method": "r²SCAN+rVV10", "program": "dft", "energy_above_hull_meV_per_atom": 26, "magnetic_order": "none"}, "notes_on_the_results": {"notes": ["Every transition is moved up by 0.97 eV, which makes the least direct gap 4.44 eV, as in HSE06. The band gap in HSE06 is 4.29 eV, and without phonons nothing is absorbed between the two.", "The transition across r²SCAN+rVV10's least direct gap, at Γ, is weak: its Kane energy 2|p|²/m is 0.95 eV, as a mean over polarisations. The first transition at that point whose mean Kane energy is 1 eV or more lies 0.82 eV higher.", "Some polarisation reaches 1 per μm at 4.44 eV, and at 4.67 eV all of them do, a spread of 0.23 eV.", "Up to 11 eV, the mean ε₂, smoothed, has peaks of 8.6 at 5.8 eV and 5.2 at 8.5 eV.", "The remaining notes are on the crystal's structure and ground state.", "The crystal's relaxation moved far from the starting structure.", "The crystal lies 26 meV per atom above another structure of this formula, a measured one (COD 1540280) in space group C2/c."]}, "run_times": {"this_property": ["HSE06 single point with band energies (11 atoms, 36 k-points, bands at 4 k-points): 41 s on 16 vCPUs (Intel Xeon).", "r²SCAN+rVV10 single point with independent-particle optics, 2 runs (11 atoms, 135 k-points): 12 s (1 k-point for the optics, 33 empty bands) and 3.0 min (49 empty bands) on 4 vCPUs (AMD EPYC).", "Together these used 24 vCPU-minutes."]}}